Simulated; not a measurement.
{"series": "Ions by the loss of Br from NCl₃₋ₙBrₙ, in the gas", "what_changes": "the number of Cl ligands that Br replaces, n", "about": "These values are gathered from the members' own records, and the series may have further members that aren't given here. A pair of members is compared in the methods that have both. The methods disagree on it if two put it in opposite orders, each by more than any stated margin, and it's otherwise too close to tell if one is within that margin. Signs are counted likewise. A percentage is null where the mean size is within the margin. Agreement between methods doesn't show that they're right.", "quantities": [{"quantity": "the threshold at 0 K of dissociative attachment, with the electron on what is lost, in eV", "methods_and_checks": ["A threshold is the least energy that an electron has to bring for the parts at rest, with no barrier or resonance calculated, and a negative one means that the step gives out energy. Single points in PySCF, in a triple-zeta basis with diffuse functions (quadruple zeta for CCSD(T)), on ωB97X-D3(BJ) structures, with a shared spin–orbit shift and, unless the value is vertical, zero-point energy. A member may never have been made. Each ion has the lowest form that any start reached. Other isomers weren't searched for, and may lie lower. Thresholds of attachment aren't checked against measurements."], "members": [{"member": "e⁻ + NCl2Br → NCl2 + Br⁻", "ωB97M-V": -2.27, "PBE0-D3(BJ)": -2.33, "r²SCAN-D4": -2.43, "B2GP-PLYP-D3(BJ)": -2.24, "CCSD(T)": -2.22}, {"member": "e⁻ + NClBr2 → NClBr + Br⁻", "ωB97M-V": -2.2, "PBE0-D3(BJ)": -2.26, "r²SCAN-D4": -2.37, "B2GP-PLYP-D3(BJ)": -2.15, "CCSD(T)": -2.15}, {"member": "e⁻ + NBr3 → NBr2 + Br⁻", "ωB97M-V": -2.12, "PBE0-D3(BJ)": -2.18, "r²SCAN-D4": -2.3, "B2GP-PLYP-D3(BJ)": -2.06, "CCSD(T)": -2.08}], "agreement": {"margin": 0.05, "all methods": {"on_each_member's_sign": {"agree": 3, "disagree": 0}, "on_each_pair's_order": {"agree": 3, "disagree": 0}}, "PBE0-D3(BJ) against ωB97M-V": {"on_each_member's_sign": {"agree": 3, "disagree": 0}, "on_each_pair's_order": {"agree": 3, "disagree": 0}, "mean_difference": -0.06, "mean_absolute_difference_as_percent_of_the_mean_size": 2.7, "mean_absolute_difference_in_changes_between_members_as_percent_of_their_mean_size": 0.0}, "r²SCAN-D4 against ωB97M-V": {"on_each_member's_sign": {"agree": 3, "disagree": 0}, "on_each_pair's_order": {"agree": 3, "disagree": 0}, "mean_difference": -0.17, "mean_absolute_difference_as_percent_of_the_mean_size": 7.7, "mean_absolute_difference_in_changes_between_members_as_percent_of_their_mean_size": 13.3}, "B2GP-PLYP-D3(BJ) against ωB97M-V": {"on_each_member's_sign": {"agree": 3, "disagree": 0}, "on_each_pair's_order": {"agree": 3, "disagree": 0}, "mean_difference": 0.0467, "mean_absolute_difference_as_percent_of_the_mean_size": 2.1, "mean_absolute_difference_in_changes_between_members_as_percent_of_their_mean_size": 20.0}, "CCSD(T) against ωB97M-V": {"on_each_member's_sign": {"agree": 3, "disagree": 0}, "on_each_pair's_order": {"agree": 3, "disagree": 0}, "mean_difference": 0.0467, "mean_absolute_difference_as_percent_of_the_mean_size": 2.1, "mean_absolute_difference_in_changes_between_members_as_percent_of_their_mean_size": 6.7}}}, {"quantity": "the threshold at 0 K of dissociative ionisation, in eV", "methods_and_checks": ["A threshold is the least energy that an electron has to bring for the parts at rest, with no barrier or resonance calculated, and a negative one means that the step gives out energy. Single points in PySCF, in a triple-zeta basis with diffuse functions (quadruple zeta for CCSD(T)), on ωB97X-D3(BJ) structures, with a shared spin–orbit shift and, unless the value is vertical, zero-point energy. A member may never have been made. Each ion has the lowest form that any start reached. Other isomers weren't searched for, and may lie lower. The check that follows covers only the members that are marked as within it. On 16 measured thresholds of dissociative ionisation (of halomethanes, three hydrides and three carbonyls), ωB97M-V is off by a mean of 0.25 eV (2.1%), which passes the limit of 3% that was set beforehand, as do its trends."], "members": [{"member": "e⁻ + NCl2Br → NCl2⁺ + Br + 2 e⁻", "ωB97M-V": 10.96, "PBE0-D3(BJ)": 11.03, "r²SCAN-D4": 10.96, "B2GP-PLYP-D3(BJ)": 11.0, "CCSD(T)": 11.04}, {"member": "e⁻ + NClBr2 → NClBr⁺ + Br + 2 e⁻", "ωB97M-V": 10.82, "PBE0-D3(BJ)": 10.86, "r²SCAN-D4": 10.77, "B2GP-PLYP-D3(BJ)": 10.82, "CCSD(T)": 10.86}, {"member": "e⁻ + NBr3 → NBr2⁺ + Br + 2 e⁻", "ωB97M-V": 10.7, "PBE0-D3(BJ)": 10.7, "r²SCAN-D4": 10.6, "B2GP-PLYP-D3(BJ)": 10.65, "CCSD(T)": 10.7}], "agreement": {"margin": 0.05, "all methods": {"on_each_member's_sign": {"agree": 3, "disagree": 0}, "on_each_pair's_order": {"agree": 3, "disagree": 0}}, "PBE0-D3(BJ) against ωB97M-V": {"on_each_member's_sign": {"agree": 3, "disagree": 0}, "on_each_pair's_order": {"agree": 3, "disagree": 0}, "mean_difference": 0.0367, "mean_absolute_difference_as_percent_of_the_mean_size": 0.3, "mean_absolute_difference_in_changes_between_members_as_percent_of_their_mean_size": 26.9}, "r²SCAN-D4 against ωB97M-V": {"on_each_member's_sign": {"agree": 3, "disagree": 0}, "on_each_pair's_order": {"agree": 3, "disagree": 0}, "mean_difference": -0.05, "mean_absolute_difference_as_percent_of_the_mean_size": 0.5, "mean_absolute_difference_in_changes_between_members_as_percent_of_their_mean_size": 38.5}, "B2GP-PLYP-D3(BJ) against ωB97M-V": {"on_each_member's_sign": {"agree": 3, "disagree": 0}, "on_each_pair's_order": {"agree": 3, "disagree": 0}, "mean_difference": -0.00333, "mean_absolute_difference_as_percent_of_the_mean_size": 0.3, "mean_absolute_difference_in_changes_between_members_as_percent_of_their_mean_size": 34.6}, "CCSD(T) against ωB97M-V": {"on_each_member's_sign": {"agree": 3, "disagree": 0}, "on_each_pair's_order": {"agree": 3, "disagree": 0}, "mean_difference": 0.04, "mean_absolute_difference_as_percent_of_the_mean_size": 0.4, "mean_absolute_difference_in_changes_between_members_as_percent_of_their_mean_size": 30.8}}}, {"quantity": "the threshold at 0 K of dissociative attachment, with the electron on what remains, in eV", "methods_and_checks": ["A threshold is the least energy that an electron has to bring for the parts at rest, with no barrier or resonance calculated, and a negative one means that the step gives out energy. Single points in PySCF, in a triple-zeta basis with diffuse functions (quadruple zeta for CCSD(T)), on ωB97X-D3(BJ) structures, with a shared spin–orbit shift and, unless the value is vertical, zero-point energy. A member may never have been made. Each ion has the lowest form that any start reached. Other isomers weren't searched for, and may lie lower. Thresholds of attachment aren't checked against measurements."], "members": [{"member": "e⁻ + NCl2Br → NCl2⁻ (as loosely held pieces) + Br", "note": "NCl2⁻ has 1 stretched or broken N–Cl bond (4.59 Å). Without the long bond, its pieces are NCl (Hirshfeld charge -0.13) and Cl (Hirshfeld charge -0.87). So this value isn't comparable with an intact ion's.", "ωB97M-V": -1.14, "PBE0-D3(BJ)": -1.1, "r²SCAN-D4": -1.22, "B2GP-PLYP-D3(BJ)": -1.15, "CCSD(T)": -1.07}, {"member": "e⁻ + NClBr2 → NClBr⁻ (as loosely held pieces) + Br", "note": "NClBr⁻ has 1 stretched or broken N–Br bond (4.78 Å). Without the long bond, its pieces are NCl (Hirshfeld charge -0.11) and Br (Hirshfeld charge -0.89). So this value isn't comparable with an intact ion's.", "ωB97M-V": -1.25, "PBE0-D3(BJ)": -1.21, "r²SCAN-D4": -1.32, "B2GP-PLYP-D3(BJ)": -1.2, "CCSD(T)": -1.16}, {"member": "e⁻ + NBr3 → NBr2⁻ (as loosely held pieces) + Br", "note": "NBr2⁻ has 1 stretched or broken N–Br bond (4.89 Å). Without the long bond, its pieces are NBr (Hirshfeld charge -0.16) and Br (Hirshfeld charge -0.83). So this value isn't comparable with an intact ion's.", "ωB97M-V": -1.2, "PBE0-D3(BJ)": -1.19, "r²SCAN-D4": -1.3, "B2GP-PLYP-D3(BJ)": -1.13, "CCSD(T)": -1.13}], "agreement": {"margin": 0.05, "all methods": {"on_each_member's_sign": {"agree": 3, "disagree": 0}, "on_each_pair's_order": {"agree": 0, "disagree": 0, "too_close_to_tell": 3}}, "PBE0-D3(BJ) against ωB97M-V": {"on_each_member's_sign": {"agree": 3, "disagree": 0}, "on_each_pair's_order": {"agree": 2, "disagree": 0, "too_close_to_tell": 1}, "mean_difference": 0.03, "mean_absolute_difference_as_percent_of_the_mean_size": 2.5, "mean_absolute_difference_in_changes_between_members_as_percent_of_their_mean_size": 27.3}, "r²SCAN-D4 against ωB97M-V": {"on_each_member's_sign": {"agree": 3, "disagree": 0}, "on_each_pair's_order": {"agree": 2, "disagree": 0, "too_close_to_tell": 1}, "mean_difference": -0.0833, "mean_absolute_difference_as_percent_of_the_mean_size": 7.0, "mean_absolute_difference_in_changes_between_members_as_percent_of_their_mean_size": 27.3}, "B2GP-PLYP-D3(BJ) against ωB97M-V": {"on_each_member's_sign": {"agree": 3, "disagree": 0}, "on_each_pair's_order": {"agree": 0, "disagree": 0, "too_close_to_tell": 3}, "mean_difference": 0.0367, "mean_absolute_difference_as_percent_of_the_mean_size": 3.6, "mean_absolute_difference_in_changes_between_members_as_percent_of_their_mean_size": 72.7}, "CCSD(T) against ωB97M-V": {"on_each_member's_sign": {"agree": 3, "disagree": 0}, "on_each_pair's_order": {"agree": 2, "disagree": 0, "too_close_to_tell": 1}, "mean_difference": 0.0767, "mean_absolute_difference_as_percent_of_the_mean_size": 6.4, "mean_absolute_difference_in_changes_between_members_as_percent_of_their_mean_size": 18.2}}}]}